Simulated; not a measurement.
{"formula": "Ca3ZnMnO6", "space_group": "R-3c", "property": "refractive index and optical absorption", "method": {"name": "r²SCAN+U by independent particles, moved to HSE06's gap, without excitons, local fields, phonons or spin–orbit coupling", "program": "dft", "known_error": "We have no test on magnets, and in our tests on 54 other crystals with direct gaps over 1.2 eV, it missed the refractive index measured below the gap by 3% on average."}, "notes": ["In a magnet one shift for all transitions is crude, and those within an ion's own shell, which colour many such crystals, are missing.", "The onsets share the error of HSE06's gap. In our tests on 44 magnetic insulators of 3d metals, HSE06 missed the measured gap, mostly an edge of absorption, by 0.7 eV on average, and was usually too wide.", "Coordinates of k are in the reciprocal axes of the conventional cell.", "The remaining notes are on the crystal's structure and ground state.", "In our tests on oxides, the gap in r²SCAN with a U missed measured ones by 0.5 eV on average, and was about as often too wide as too narrow.", "r²SCAN+U can choose the wrong magnetic order, or give one to a crystal that really has none."], "values": {"refractive_index_at_long_wavelengths": 2.05, "electronic_permittivity": 4.2, "refractive_index_at_589_nm": 2.11, "refractive_index_at_589_nm_by_polarisation": {"across c": 2.08, "along c": 2.16}, "birefringence_at_long_wavelengths": 0.07, "birefringence_at_589_nm": 0.079, "abbe_number": 24, "onset_of_direct_absorption_at_1_per_μm_eV": 4.37, "onset_above_band_gap_eV": 0.11, "onset_of_direct_absorption_at_10_per_μm_eV": 4.59, "direct_absorption_at_589_nm_per_μm": 0, "efficiency_of_an_ideal_solar_cell_0.5_μm_thick_by_direct_absorption_percent": 0.0}, "structure": {"cell": {"a": 9.116, "c": 10.588}, "sites": [["Ca", "18e", 0.3624, 0, 0.25], ["Zn", "6a", 0, 0, 0.25], ["Mn", "6b", 0, 0, 0], ["O", "36f", 0.0248, 0.1787, 0.3924]], "relaxed_in": "r²SCAN+U (U = 1.7 eV on Mn)", "starting_structure": "a calculated one from the Materials Project"}, "ground_state": {"method": "r²SCAN+U", "program": "dft", "energy_above_hull_meV_per_atom": 0, "magnetic_order": "antiferromagnetic"}, "notes_on_the_results": {"notes": ["Every transition is moved up by 1.22 eV, which makes the least direct gap 4.33 eV, as in HSE06. The band gap in HSE06 is 4.25 eV, and without phonons nothing is absorbed between the two.", "The transition across r²SCAN+U's least direct gap, at the zone-boundary point k = (0.5, 0.5, 0), is forbidden or nearly so: its Kane energy 2|p|²/m is under 0.01 eV. The first transition at that point whose mean Kane energy is 1 eV or more lies 2.31 eV higher.", "The polarisations' onsets lie close together: their spread, from where one reaches 1 per μm to where all do, is 0.05 eV.", "Up to 11 eV, the mean ε₂, smoothed, has peaks of 5.1 at 5.2 eV, 4.8 at 6.9 eV and 4.5 at 8.6 eV."]}, "run_times": {"this_property": ["HSE06 single point with band energies (22 atoms, 3×3×3 k-mesh, bands at 2 k-points, spin-polarised): 1.9 min on 16 vCPUs (AMD EPYC).", "r²SCAN+U single point with independent-particle optics, 2 runs (22 atoms, 175 k-points, spin-polarised): 32 s (1 k-point for the optics, 73 empty bands) and 10 min (99 empty bands) on 16 vCPUs (AMD EPYC).", "Together these used 3.4 vCPU-hours."]}}